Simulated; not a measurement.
{"formula": "Ti6ZnC", "space_group": "R-3", "property": "relaxed structure and formation energy", "method": {"name": "r²SCAN", "program": "dft", "known_error": "On alloys and other crystals with few anions or none in our tests, it missed measured formation enthalpies by 0.05 eV per atom and volumes by 1.5% on average. Its competing phases and elements may have used any of our builds. Put on one zero, their energies agreed within 0.13 meV per atom in nine of ten, but about one magnetic run in fifty ended in another state."}, "notes": ["A learned potential took the relaxation's first steps, and DFT finished it. No distortion of lower symmetry was looked for, except any that an order of spins or orbitals brings, so the crystal may be unstable against one.", "The hull is built from a list of measured and predicted phases of these elements, in the same method. Most of those were relaxed by a learned potential and then loosely by DFT, which in a few left the potential's cell as it was.", "In our tests the cohesive energies of 22 transition metals missed by 0.4 eV per atom on average, and a compound carries its elements' errors in proportion.", "The states at the Fermi level are averaged over about 0.1 eV.", "The formation energy is relative to ω-Ti (lower in r²SCAN than its usual form), hcp Zn and graphite.", "Our list of phases has no other structure of this formula, so none was compared."], "caution": "Some of these results are doubtful; see the notes after them.", "values": {"formation_energy_eV_per_atom": -0.257, "energy_above_hull_meV_per_atom": 100, "cohesive_energy_eV_per_atom": 4.91, "band_gap_eV": 0.0, "states_at_fermi_level_per_eV_per_atom": 0.86, "unenhanced_sommerfeld_coefficient_mJ_per_K2_per_mol_of_atoms": 2.03, "density_g_per_cm3": 4.87, "volume_Å3_per_atom": 15.53, "magnetic_order": "ferromagnetic", "kind_of_order_is_decided_in_this_method": false, "net_moment_μB_per_formula_unit": 1.42, "dimensions_of_bonding": 3, "is_polar": false, "nearest_neighbours_Å": {"Ti–C": 2.07, "Ti–Zn": 2.89}, "neighbours": {"Ti": "1 C at 2.07 Å, 10 Ti at 2.78 to 3.21 Å and 2 Zn at 2.89 and 2.90 Å", "Zn": "12 Ti (6 at 2.89 and 6 at 2.90 Å) [cuboctahedron]", "C": "6 Ti at 2.07 Å [CTi₆ octahedron]"}, "lowest_mixture_of_other_formulas": [{"formula": "Ti3ZnC", "space_group": "Cmcm", "share_of_atoms": 0.625, "formation_energy_eV_per_atom": -0.571, "structure_is_by_analogy": true}, {"formula": "Ti", "share_of_atoms": 0.375}], "energy_above_that_mixture_meV_per_atom": 100}, "structure": {"cell": {"a": 7.79, "c": 7.092}, "sites": [["Ti", "18f", 0.0666, 0.2431, 0.6677], ["Zn", "3a", 0, 0, 0], ["C", "3b", 0, 0, 0.5]], "relaxed_in": "r²SCAN", "before_relaxation": {"source": "a calculated one from the Alexandria database", "space_group": "R-3", "cell": {"a": 7.798, "c": 7.144}, "sites": [["Ti", "18f", 0.0652, 0.2428, 0.6674], ["Zn", "3a", 0, 0, 0], ["C", "3b", 0, 0, 0.5]]}}, "notes_on_the_results": {"notes": ["The magnetic order is undecided, since the lowest states are too close to rank with confidence. DFT often gives a metal weak moments that the real one lacks, so this one's may not be real."]}, "run_times": {"relaxation_and_ground_state": ["The learned potential PET-MAD, first guess at the structure, which DFT may not use (8 atoms): 15 s on 4 vCPUs (AMD EPYC).", "r²SCAN single point, 6 runs (8 atoms): from 7 s (275 k-points, light settings) to 35 s (275 k-points, spin-polarised, light settings) on 4 vCPUs, summing to 1.8 min.", "r²SCAN single point, 5 runs (spin-polarised): from 9 s (16 atoms, 162 k-points, light settings) to 29 s (8 atoms, 800 k-points) on 16 vCPUs, summing to 84 s.", "r²SCAN relaxation, 2 runs (8 atoms, 325 k-points): 8 s (6 steps) and 68 s (spin-polarised, 8 steps) on 16 vCPUs.", "r²SCAN single point with band energies (8 atoms, 800 k-points, bands at 342 k-points, spin-polarised): 37 s on 16 vCPUs (Intel Xeon).", "Together these used 61 vCPU-minutes."]}}